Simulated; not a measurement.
{"formula": "BaGaWO5", "space_group": "C2/c", "property": "magnetic ordering temperature, exchange couplings and magnons", "method": {"name": "r²SCAN+U (U = 3 eV on W) fit to collinear orders' energies, with a classical Monte Carlo", "program": "The DFT code and UppASD 6.0.2", "known_error": "On oxides and fluorides with a U it was mostly too low, and came within a quarter of the measured ordering temperature for 7 of 9 in our first test but only 1 of 11 in a second, where it gave 0.1 to 2 times the measured one, and it was far too high for a ferromagnetic iodide."}, "notes": ["The couplings are from the energies of collinear orders, with the relaxed crystal held. 16 runs were made, in cells of up to 32 atoms. The k-meshes have 24 to 45 points.", "The magnons are from linear spin-wave theory without anisotropy.", "The Curie–Weiss temperature is much rougher than an ordering temperature, and can have the wrong sign where couplings compete.", "A coupling's neighbours are the number of such pairs that an atom of its first site has, on average.", "With the same couplings, quantum spins S would have mean-field and Curie–Weiss temperatures (S + 1)/S times as large as these classical ones.", "With a U the couplings and magnons may still be too strong. Classical spins order too low, which can hide that in the temperature.", "The values leave out spin–orbit coupling.", "The remaining notes are on the crystal's structure and ground state.", "The gap in r²SCAN+U may be too narrow, but a U on Mo or W can also open a gap in a crystal that is really a metal.", "The magnetic orders were compared without spin–orbit coupling, which is strong on W, and can change which is lowest.", "r²SCAN+U can choose the wrong magnetic order, or give one to a crystal that really has none.", "A U can give moments to a compound with one d electron that really has none, as it does the metal SrVO₃, and VO₂, whose ions really pair."], "caution": "The crystal's structure or ground state is in some doubt; see the notes after the results.", "values": {"neel_temperature_K": 33, "mean_field_temperature_K": 102, "curie_weiss_temperature_K": 89, "model_keeps_the_order": true, "magnon_bandwidth_meV": 103, "fastest_magnon_speed_km_per_s": 7.3, "slowest_magnon_speed_km_per_s": 1.6, "mean_spins_with_what_they_induce_μB": {"W": 1.0}, "chief_couplings": [{"pair": "W–W", "distance_Å": 3.79, "neighbours": 2, "spins": "parallel", "J_meV": 12.5}, {"pair": "W–W", "distance_Å": 5.89, "neighbours": 2, "spins": "opposed", "J_meV": -0.45}, {"pair": "W–W", "distance_Å": 6.18, "neighbours": 4, "spins": "opposed", "J_meV": -0.18}, {"pair": "W–W", "distance_Å": 7.57, "neighbours": 2, "spins": "parallel", "J_meV": -0.16}]}, "structure": {"cell": {"a": 7.037, "b": 9.451, "c": 7.573, "beta": 114.07}, "sites": [["Ba", "4e", 0, 0.3294, 0.25], ["Ga", "4e", 0, 0.6929, 0.25], ["W", "4a", 0, 0, 0], ["O", "4e", 0, 0.0465, 0.25], ["O", "8f", 0.0877, 0.1988, 0.595], ["O", "8f", 0.2101, 0.4318, 0.8996]], "relaxed_in": "r²SCAN+U (U = 3 eV on W)", "starting_structure": "a calculated one from the Alexandria database"}, "ground_state": {"method": "r²SCAN+U", "program": "dft", "energy_above_hull_meV_per_atom": 92, "magnetic_order": "antiferromagnetic"}, "notes_on_the_results": {"notes": ["They are fitted to E = −Σ J e·e over pairs of unit vectors, so a positive J favours parallel spins. There are 7 couplings, out to 7.6 Å, which take in those of longer bonds. Of the couplings, 3 are too small to tell from none, and taken as none. The fit misses the energies by 0.14 meV per spin, where those energies span 26 meV per spin.", "All of one atom's couplings add up to: W +26.3 meV. In such a sum each counts as positive where it favours this order. In the model, parallel spins lie 1.6 meV per spin above this order, with the structure held.", "In the model this order is stable against every small turn, so no spiral, canting or other order lies lower.", "The remaining notes are on the crystal's structure and ground state.", "The lowest calculated mixture of competing phases rests on the fitted energy of W, with which that metal's compounds are usually off by 0.1 eV for each of its atoms, and seldom by over 0.3. Alloys and other metal-rich compounds of W are left out in r²SCAN+U, and one of them might lower the mixture."]}, "run_times": {"this_property": ["r²SCAN+U single point, 15 runs (spin-polarised): from 9 s (16 atoms, 45 k-points) to 22 s (32 atoms, 24 k-points) on 16 vCPUs (AMD EPYC), summing to 3.8 min.", "r²SCAN+U single point (16 atoms, 45 k-points, spin-polarised): 16 s on 4 vCPUs (AMD EPYC).", "UppASD, classical Heisenberg Monte Carlo temperature scan with the model's ground state and spin waves (4 spins and 20 couplings per cell, supercells of some thousands of spins): 22 s on 16 vCPUs (AMD EPYC).", "Together these used 68 vCPU-minutes."]}}